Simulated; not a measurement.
{"formula": "BaRuO3", "space_group": "R-3m", "property": "a calculation that gave no result", "of": {"calculation": "a core-hole calculation", "settings": {"element": "Ru", "functional": "hse06"}}, "method": {"name": "a core-hole calculation in HSE06, for the crystal as relaxed in r²SCAN", "program": "dft"}, "notes": ["The remaining notes are on the crystal's structure and ground state.", "A real form can lie above another if it is made at high pressure or temperature. DFT can also misrank two forms, as r²SCAN puts rutile above anatase, and hcp Co above bcc.", "r²SCAN can choose the wrong magnetic order, or give one to a crystal that really has none."], "caution": "The crystal's structure or ground state is in some doubt; see the notes after the results.", "structure": {"cell": {"a": 5.755, "c": 21.702}, "sites": [["Ba", "3a", 0, 0, 0], ["Ba", "6c", 0, 0, 0.2191], ["Ru", "3b", 0, 0, 0.5], ["Ru", "6c", 0, 0, 0.3837], ["O", "9e", 0.5, 0, 0], ["O", "18h", 0.1554, 0.8446, 0.5598]], "relaxed_in": "r²SCAN", "starting_structure": "a calculated one from the Materials Project"}, "ground_state": {"method": "r²SCAN", "program": "dft", "energy_above_hull_meV_per_atom": 6, "magnetic_order": "antiferromagnetic"}, "notes_on_the_results": {"notes": ["The electrons did not reach self-consistency.", "The remaining notes are on the crystal's structure and ground state.", "The crystal lies 6 meV per atom above another structure of this formula, one from the Materials Project in space group P6_3/mmc.", "Without a U, the gap in r²SCAN of a compound with moments on an open d shell can be several times too narrow.", "The ground state leaves out spin–orbit coupling, which is strong on Ru, and can change or remove the moments, and with them the order and any gap."]}, "run_times": {"this_calculation": ["HSE06 single point (15 atoms, 64 k-points, spin-polarised): 5.2 min on 16 vCPUs (AMD EPYC).", "PBEsol+U DFPT permittivity and Born charges with their ground state (15 atoms, 196 k-points, 256-point k-mesh for the field's response in a reduced basis, spin-polarised): 17 min on 16 vCPUs (Intel Xeon).", "pydefect, image-charge correction: 2 s on 4 vCPUs (Intel Xeon).", "HSE06 ΔSCF core-level binding energy from a ground state and a core-hole run, with its SCF unconverged (60 atoms, 16 k-points, spin-polarised): 2.7 min on 32 vCPUs (AMD EPYC).", "Together these used 7.4 vCPU-hours."]}}